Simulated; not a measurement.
{"formula": "ScCoSn4", "space_group": "I4/mcm", "property": "orbital make-up of the electronic states", "method": {"name": "r²SCAN, with Löwdin's projections of the states", "program": "our DFT code", "known_error": "In our tests on 61 crystals, our DFT code and VASP agreed within 0.05 eV on a centre and 1 point on a share nine times in ten, but another choice of orbitals often changes a share by 10 to 60% of itself, and typically moves a centre by 0.1 eV, or by 0.3 for an early metal's d and 0.7 for a metal's p."}, "notes": ["Our DFT code projects the states on free atoms' orbitals, made orthogonal by Löwdin's method, and our own script averages over energy, so counts and shares are approximate.", "A shell's centre is the mean energy of the middle 80% of its filled states, over all its element's atoms, and its marks are the means around their 10% and 90% points. Its count includes its share of the bonds, so a formally empty shell has one too.", "Energies are from the Fermi level, and states are counted down to −12 eV, or −17 for Sc 3d, Sn 5s and Sn 5p. A shell may have gaps between its marks, so its centre is a mean and needn't be a level. Weight in a distant band can pull a mark far out, and the centre too.", "Densities of states are of both spins, and are converged to about 5%, except beside narrow peaks and in dips. Those at the Fermi level are averaged over about 0.1 eV, so beside a steep edge they take in its tail.", "The rest of the states lies in shells that aren't named, such as most elements' outer s, or in no orbital, as between the atoms. Most metals' empty p shells aren't projected on, so their neighbours' counts and shares take in part of that weight.", "The d shell of Sc is wide enough to take in part of the neighbours' states, so its weight in the filled states and at the Fermi level can be too high.", "These states are calculated without spin–orbit coupling, which would split Sn 5p.", "The remaining notes are on the crystal's structure and ground state.", "r²SCAN puts the magnetic metals Cr, Fe and Co too low in energy beside many of their compounds, so one that has been made can seem unstable, most of all where that element is among its competing phases. r²SCAN puts grey tin, the reference for Sn, about 0.1 eV per atom too far below white tin, the metal (against the real difference in Mehl et al., arXiv:2010.07168). So a metal's formation energy can be about 0.1 eV too high for each Sn atom, as our fit to measured intermetallics also finds, with a wide scatter. That changes its energy above the hull only where elemental Sn is a competing phase."], "caution": "The crystal's structure or ground state is in some doubt; see the notes after the results.", "values": {"filled_shells": {"Sc 3d": {"electrons_per_atom": 1.9, "centre_eV": -1.98, "lower_mark_eV": -5.9, "upper_mark_eV": -0.3}, "Co 3d": {"electrons_per_atom": 8.0, "centre_eV": -1.76, "lower_mark_eV": -3.2, "upper_mark_eV": -0.7}, "Sn 5s": {"electrons_per_atom": 1.5, "centre_eV": -7.28, "lower_mark_eV": -10.5, "upper_mark_eV": -2.8}, "Sn 5p": {"electrons_per_atom": 2.7, "centre_eV": -3.39, "lower_mark_eV": -8.3, "upper_mark_eV": -0.9}}, "states_at_the_fermi_level_per_eV_per_atom": 0.41, "mean_states_per_eV_per_atom_in_ranges_from_the_fermi_level": {"−1.5 to 0 eV": 0.77, "−0.3 to 0 eV": 0.48, "0 to 0.3 eV": 0.51, "0 to 1.5 eV": 0.66}, "shares_at_the_fermi_level_percent": {"Sn 5p": 32, "Co 3d": 30, "Sc 3d": 25, "Sn 5s": 8, "the rest": 5}, "states_at_the_fermi_level_per_eV_per_atom_of_its_element": {"Sc 3d": 0.61, "Co 3d": 0.76, "Sn 5s": 0.049, "Sn 5p": 0.2}}, "structure": {"cell": {"a": 6.412, "c": 12.698}, "sites": [["Sc", "4c", 0, 0, 0], ["Co", "4a", 0, 0, 0.25], ["Sn", "16l", 0.1663, 0.6663, 0.147]], "relaxed_in": "r²SCAN", "starting_structure": "a calculated one from the Alexandria database"}, "ground_state": {"method": "r²SCAN", "program": "our DFT code", "energy_above_hull_meV_per_atom": 115, "magnetic_order": "antiferromagnetic", "kind_of_order_is_decided_in_this_method": false}, "notes_on_the_results": {"notes": ["Within 1.5 eV of the Fermi level the density of states, per eV and atom and averaged over about 0.1 eV, is highest (1.44) at −1.25 eV. It stays above half of that from −2.18 to −1.02 eV, which reaches beyond those 1.5 eV. Within 1.5 eV of the Fermi level it is lowest (0.41) at the Fermi level.", "The remaining notes are on the crystal's structure and ground state.", "The magnetic order is undecided, since the lowest states are too close to rank with confidence. Only some starts reach its moments, and DFT often gives such a metal moments that the real one lacks, so this one's may not be real."]}, "run_times": {"this_property": ["Our DFT code, r²SCAN single point with density of states (12 atoms, 6×6×6 k-mesh, 12×12×12 k-mesh for the density of states, spin-polarised): 1.8 min on 16 vCPUs (AMD EPYC)."]}}